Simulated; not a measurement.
{"formula": "KFeSe2", "space_group": "C2/c", "property": "band gap", "method": {"name": "HSE06, without phonons or spin–orbit coupling", "program": "dft", "known_error": "In our tests on 44 magnetic insulators of 3d metals, HSE06 missed the measured gap, mostly an edge of absorption, by 0.7 eV on average, and was usually too wide."}, "notes": ["HSE06's band edges were sought on its k-mesh, at points where the ground state's bands lie at or near their edges, and where its own levels pointed to a narrower gap. So a place that symmetry doesn't fix is usually taken from those bands, and is only rough.", "HSE06 can open a false gap in a magnetic chalcogenide, pnictide or intermetallic compound of V, Cr, Fe, Co or Ni that is really a metal, or make a real gap far too wide: in one of our tests three times the measured one.", "Coordinates of k are in the reciprocal axes of the conventional cell.", "The remaining notes are on the crystal's structure and ground state.", "r²SCAN+rVV10 can choose the wrong magnetic order, or give one to a crystal that really has none."], "structure": {"cell": {"a": 7.244, "b": 11.594, "c": 5.636, "beta": 113.94}, "sites": [["K", "4e", 0, 0.1382, 0.25], ["Fe", "4e", 0, 0.5037, 0.25], ["Se", "8f", 0.2027, 0.3855, 0.1116]], "relaxed_in": "r²SCAN+rVV10", "starting_structure": "a calculated one from the Materials Project"}, "values": {"band_gap_eV": 1.98, "gap_type": "indirect", "valence_top_at": "zone-boundary point k = (0, 0, 0.5)", "conduction_bottom_at": "zone-boundary point k = (0.5, 0.5, 0)", "least_direct_gap_eV": 2.2, "least_direct_gap_at": "near k = (0.15, 0, −0.46)"}, "ground_state": {"method": "r²SCAN+rVV10", "program": "dft", "energy_above_hull_meV_per_atom": 0, "band_gap_eV": 1.05, "magnetic_order": "antiferromagnetic"}, "run_times": {"this_property": ["HSE06 single point with band energies (8 atoms, 36 k-points, bands at 6 k-points, spin-polarised): 49 s on 16 vCPUs (AMD EPYC)."]}}